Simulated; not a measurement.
{"formula": "Na6(AsF6)F6", "space_group": "P-1", "property": "orbital make-up of the electronic states", "method": {"name": "r²SCAN, with Löwdin's projections of the states", "program": "our DFT code", "known_error": "In our tests on 61 crystals, our DFT code and VASP agreed within 0.05 eV on a centre and 1 point on a share nine times in ten, but another choice of orbitals often changes a share by 10 to 60% of itself, and typically moves a centre by 0.1 eV, or by 0.3 for an early metal's d and 0.7 for a metal's p."}, "notes": ["Our DFT code projects the states on free atoms' orbitals, made orthogonal by Löwdin's method, and our own script averages over energy, so counts and shares are approximate.", "A shell's centre is the mean energy of the middle 80% of its filled states, over all its element's atoms, and its marks are the means around their 10% and 90% points. Its count includes its share of the bonds, so a formally empty shell has one too.", "What a shell has below the lowest energy that is counted, as in the 2s bands of N, O and F, is left out, so its count can be short.", "Energies are from the valence-band top, and states are counted down to −12 eV, or −17 for As 4s. A shell may have gaps between its marks, so its centre is a mean and needn't be a level. Weight in a distant band can pull a mark far out, and the centre too.", "The shares of the highest filled and the lowest empty state are means over any states that are degenerate with them. Those within 0.3 eV can differ, since a flatter band nearby can outweigh that state.", "The rest of the states lies in shells that aren't named, such as most elements' outer s, or in no orbital, as between the atoms. Most metals' empty p shells aren't projected on, so their neighbours' counts and shares take in part of that weight.", "The remaining notes are on the crystal's structure and ground state.", "Where the moments lie on non-metals, the gap in r²SCAN can be far narrower than a hybrid functional's.", "r²SCAN can choose the wrong magnetic order, or give one to a crystal that really has none."], "caution": "The crystal's structure or ground state is in some doubt; see the notes after the results.", "structure": {"cell": {"a": 6.176, "b": 6.196, "c": 6.939, "alpha": 96.78, "beta": 105.62, "gamma": 90.15}, "sites": [["Na", "2i", 0.2543, 0.5304, 0.3523], ["Na", "2i", 0.349, 0.1075, 0.6128], ["Na", "2i", 0.3621, 0.6532, 0.8481], ["As", "1a", 0, 0, 0], ["F", "2i", 0.0147, 0.2776, 0.0848], ["F", "2i", 0.1069, 0.4136, 0.5974], ["F", "2i", 0.1163, 0.9464, 0.2465], ["F", "2i", 0.2649, 0.0193, 0.9586], ["F", "2i", 0.455, 0.6424, 0.1688], ["F", "2i", 0.4733, 0.7675, 0.5991]], "relaxed_in": "r²SCAN", "starting_structure": "a calculated one from the Alexandria database"}, "values": {"filled_shells": {"As 4s": {"electrons_per_atom": 0.6, "centre_eV": -10.69, "lower_mark_eV": -10.7, "upper_mark_eV": -10.6}, "As 4p": {"electrons_per_atom": 0.9, "centre_eV": -6.89, "lower_mark_eV": -7.0, "upper_mark_eV": -6.4}, "F 2p": {"electrons_per_atom": 5.6, "centre_eV": -2.48, "lower_mark_eV": -5.6, "upper_mark_eV": -0.4}}, "shares_within_0.3_eV_of_the_valence_band_top_percent": {"F 2p": 99, "the rest": 1}, "shares_within_0.3_eV_of_the_conduction_band_bottom_percent": {"F 2p": 98, "the rest": 2}, "shares_of_the_highest_filled_state_percent": {"F 2p": 99, "the rest": 1}, "shares_of_the_lowest_empty_state_percent": {"F 2p": 98, "the rest": 2}, "other_spins_edge_below_the_valence_band_top_eV": 0.04, "other_spins_edge_above_the_conduction_band_bottom_eV": 3.53, "top_and_bottom_have_opposite_spins": false}, "ground_state": {"method": "r²SCAN", "program": "our DFT code", "energy_above_hull_meV_per_atom": 57, "magnetic_order": "ferromagnetic", "kind_of_order_is_decided_in_this_method": false}, "notes_on_the_results": {"notes": ["The remaining notes are on the crystal's structure and ground state.", "The crystal's relaxation moved far from the starting structure.", "The crystal's relaxation began in space group R-3 with 19 atoms in the primitive cell, and didn't keep that symmetry."]}, "run_times": {"this_property": ["Our DFT code, r²SCAN single point with density of states (19 atoms, 5×5×5 k-mesh, 810-point k-mesh for the density of states, spin-polarised): 3.8 min on 16 vCPUs (Intel Xeon)."]}}